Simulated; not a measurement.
{"formula": "ZrTiIr2", "space_group": "P4/mmm", "property": "orbital make-up of the electronic states", "method": {"name": "r²SCAN, with Löwdin's projections of the states", "program": "our DFT code", "known_error": "In our tests on 61 crystals, our DFT code and VASP agreed within 0.05 eV on a centre and 1 point on a share nine times in ten, but another choice of orbitals often changes a share by 10 to 60% of itself, and typically moves a centre by 0.1 eV, or by 0.3 for an early metal's d and 0.7 for a metal's p."}, "notes": ["Our DFT code projects the states on free atoms' orbitals, made orthogonal by Löwdin's method, and our own script averages over energy, so counts and shares are approximate.", "A shell's centre is the mean energy of the middle 80% of its filled states, over all its element's atoms, and its marks are the means around their 10% and 90% points. Its count includes its share of the bonds, so a formally empty shell has one too.", "Energies are from the Fermi level, and states are counted down to −12 eV, or −17 for Zr 4d and Ti 3d. A shell may have gaps between its marks, so its centre is a mean and needn't be a level. Weight in a distant band can pull a mark far out, and the centre too.", "Densities of states are of both spins, and are converged to about 5%, except beside narrow peaks and in dips. Those at the Fermi level are averaged over about 0.1 eV, so beside a steep edge they take in its tail.", "The rest of the states lies in shells that aren't named, such as most elements' outer s, or in no orbital, as between the atoms. Most metals' empty p shells aren't projected on, so their neighbours' counts and shares take in part of that weight.", "These states are calculated without spin–orbit coupling, which would split Ir 5d."], "caution": "The crystal's structure or ground state is in some doubt; see the notes after the results.", "values": {"filled_shells": {"Zr 4d": {"electrons_per_atom": 3.1, "centre_eV": -2.52, "lower_mark_eV": -5.2, "upper_mark_eV": -0.3}, "Ti 3d": {"electrons_per_atom": 2.8, "centre_eV": -3.16, "lower_mark_eV": -5.4, "upper_mark_eV": -0.6}, "Ir 5d": {"electrons_per_atom": 7.9, "centre_eV": -3.38, "lower_mark_eV": -5.1, "upper_mark_eV": -1.6}}, "states_at_the_fermi_level_per_eV_per_atom": 0.64, "mean_states_per_eV_per_atom_in_ranges_from_the_fermi_level": {"−1.5 to 0 eV": 0.56, "−0.3 to 0 eV": 0.7, "0 to 0.3 eV": 0.55, "0 to 1.5 eV": 0.92}, "shares_at_the_fermi_level_percent": {"Zr 4d": 40, "Ir 5d": 23, "Ti 3d": 22, "the rest": 14}, "states_at_the_fermi_level_per_eV_per_atom_of_its_element": {"Zr 4d": 1.03, "Ti 3d": 0.57, "Ir 5d": 0.29}}, "structure": {"cell": {"a": 3.006, "c": 7.167}, "sites": [["Zr", "1a", 0, 0, 0], ["Ti", "1b", 0, 0, 0.5], ["Ir", "2h", 0.5, 0.5, 0.2821]], "relaxed_in": "r²SCAN", "starting_structure": "a calculated one from the Alexandria database"}, "ground_state": {"method": "r²SCAN", "program": "our DFT code", "energy_above_hull_meV_per_atom": 50, "magnetic_order": "ferromagnetic", "kind_of_order_is_decided_in_this_method": false}, "notes_on_the_results": {"notes": ["Within 1.5 eV of the Fermi level the density of states, per eV and atom and averaged over about 0.1 eV, is highest (1.60) at +1.35 eV. Within 1.5 eV of the Fermi level it is lowest (0.34) at +0.40 eV.", "The remaining notes are on the crystal's structure and ground state.", "The crystal lies 50 meV per atom above another structure of this formula, one built by analogy with a form of HfZrIr₂, in space group Cmcm.", "The magnetic order is undecided, since the lowest states are too close to rank with confidence. DFT often gives a metal weak moments that the real one lacks, so this one's may not be real."]}, "run_times": {"this_property": ["Our DFT code, r²SCAN single point with density of states, 2 runs (4 atoms, 720 k-points, 4,356-point k-mesh for the density of states, spin-polarised): 87 s to 1.7 min each on 4 vCPUs (Intel Xeon).", "Our DFT code, r²SCAN single point with density of states (4 atoms, 2,592 k-points, 4,356-point k-mesh for the density of states, spin-polarised): 49 s on 16 vCPUs (Intel Xeon).", "Together these used 26 vCPU-minutes."]}}